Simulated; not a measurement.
{"formula": "V2WO6", "space_group": "P4_2/mnm", "property": "pair of antisites", "of": {"defect": "V and W on each other's sites", "charge": 0}, "method": {"name": "r²SCAN+U (U = 1 eV on V and 3 eV on W) supercell, relaxed in a fixed cell", "program": "dft", "known_error": "It wasn't checked against measurement; in seven tests a larger cell changed it by up to 0.34 eV, and may change it by more where the two atoms aren't neighbours or leave their sites."}, "notes": ["Two nearby atoms of unlike elements, from among V and W, were exchanged in an antiferromagnetic supercell of 90 atoms that repeats every 10.1 Å, and all atoms were relaxed in the fixed cell.", "Only the neutral defect was calculated, though in a crystal with a gap a charged one may cost less.", "The values leave out spin–orbit coupling.", "The remaining notes are on the crystal's structure and ground state.", "In our tests on oxides, the gap in r²SCAN with a U missed measured ones by 0.5 eV on average, and was about as often too wide as too narrow.", "r²SCAN+U can choose the wrong magnetic order, or give one to a crystal that really has none."], "caution": "Some of these results are doubtful; see the notes after them.", "values": {"energy_to_exchange_two_nearby_atoms_eV": 0.85}, "structure": {"cell": {"a": 4.627, "c": 8.963}, "sites": [["V", "4e", 0, 0, 0.3345], ["W", "2a", 0, 0, 0], ["O", "4f", 0.2924, 0.2924, 0], ["O", "8j", 0.3025, 0.3025, 0.3408]], "relaxed_in": "r²SCAN+U (U = 1 eV on V and 3 eV on W)", "starting_structure": "a measured one from the Crystallography Open Database"}, "ground_state": {"method": "r²SCAN+U", "program": "dft", "energy_above_hull_meV_per_atom": 0, "magnetic_order": "antiferromagnetic"}, "notes_on_the_results": {"notes": ["The pair is V–W (3.00 Å), whose exchange takes 0.85 eV.", "The mean distance to the atoms that were nearest to each site goes from 2.01 to 1.97 Å with W on V's site (6 O) and from 1.92 to 1.95 Å with V on W's site (6 O, which end at 1.82 to 2.04 Å).", "The exchanged atoms' moments: W +0.5 μB, against +0.0 on its own site; V +0.8 μB, against +1.5 on its own site. Each is counted in a sphere whose size follows the atom's shortest bond, so part of a change can come from that. The crystal's gap in r²SCAN+U is 0.98 eV, and the swap leaves no level deep in it, and no free electrons or holes. Its filled levels lie up to about 0.2 eV above the valence band.", "With a U, electrons can settle in several states. Those beside the swap weren't fully searched, and no start moved an electron between atoms, so a lower state may have been missed.", "A learned potential (PET-OMat) gave DFT its first guess, and found no other low minimum by pushing the atoms around this pair, leaving aside any in which it goes back."]}, "run_times": {"this_property": ["The learned potential PET-OMat, relaxations of a supercell with an antisite pair (90 atoms, 1 defect position): 52 s on 16 vCPUs (AMD EPYC).", "r²SCAN+U relaxation in a fixed cell, 2 runs (90 atoms, 12 k-points, spin-polarised): 3.5 min (6 steps) and 7.9 min (14 steps) on 16 vCPUs (AMD EPYC).", "r²SCAN+U single point, 5 runs (spin-polarised): from 38 s (18 atoms, 240 k-points) to 11 min (90 atoms, 48 k-points) on 16 vCPUs, summing to 20 min.", "r²SCAN+U single point (18 atoms, 60 k-points, spin-polarised): 36 s on 4 vCPUs (AMD EPYC).", "Together these used 8.7 vCPU-hours.", "Its runs, timed or not, include those on the perfect crystal."]}}